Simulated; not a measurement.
{"formula": "MgCd3Te4", "space_group": "P-43m", "property": "refractive index and optical absorption", "method": {"name": "r²SCAN with spin–orbit coupling, by independent particles, with the shift that would give HSE06's gap without the coupling, and without excitons, local fields or phonons", "program": "dft", "known_error": "In our tests it missed 15 measured gaps of compounds of Tl, Pb or Bi by 0.4 eV on average, mostly too low, and eight refractive indices were 4% too high."}, "notes": ["Each transition is smeared by 0.1 eV, which limits how well an onset is placed.", "The onsets share the error of HSE06's gap. In our tests on 150 semiconductors to which it gave 1 to 4 eV, HSE06 missed the measured gap by 0.3 eV on average, and was up to about 1 eV too narrow in ionic ones.", "The remaining notes are on the crystal's structure and ground state.", "The gap in r²SCAN+rVV10 is typically 20 to 30% too narrow, by our tests.", "With spin–orbit coupling a gap in r²SCAN+rVV10 is usually too narrow, so it needn't be nearer the real one than the gap without."], "caution": "Some of these results are doubtful; see the notes after them.", "structure": {"cell": {"a": 6.496}, "sites": [["Mg", "1a", 0, 0, 0], ["Cd", "3c", 0, 0.5, 0.5], ["Te", "4e", 0.2472, 0.2472, 0.2472]], "relaxed_in": "r²SCAN+rVV10", "starting_structure": "a calculated one from the Alexandria database"}, "values": {"refractive_index_at_long_wavelengths": 2.53, "electronic_permittivity": 6.42, "refractive_index_at_589_nm": 2.85, "abbe_number": null, "onset_of_direct_absorption_at_1_per_μm_eV": 1.8, "onset_above_band_gap_eV": 0.06, "onset_of_direct_absorption_at_10_per_μm_eV": 3.0, "direct_absorption_at_589_nm_per_μm": 3.1, "efficiency_of_an_ideal_solar_cell_0.5_μm_thick_by_direct_absorption_percent": 25.5}, "ground_state": {"method": "r²SCAN+rVV10", "program": "dft", "energy_above_hull_meV_per_atom": 2, "magnetic_order": "none"}, "notes_on_the_results": {"notes": ["Every transition is moved up by 0.33 eV, which without the coupling would make the least direct gap 2.00 eV, as in HSE06. The coupling narrows r²SCAN's least direct gap by 0.26 eV, to 1.41 eV, which the shift makes 1.74 eV. It narrows r²SCAN's band gap by 0.26 eV, and the same change turns the 2.00 eV in HSE06 into 1.74 eV.", "Up to 9 eV, the mean ε₂, smoothed, has peaks of 14 at 5.0 eV and 8.9 at 6.3 eV.", "Light of 589 nm lies above the direct gap, so the index there is the real part of a complex one, which we haven't tested and which can change fast with the wavelength. The index rises by 0.1449 from 656 to 486 nm, for an Abbe number of 12.7, which doesn't count, since the crystal absorbs at or near those wavelengths.", "Sunlight (AM1.5G) offers 21.4 mA/cm² above the band gap of 1.74 eV, of which a film 500 nm thick on a mirror, with no reflection at its front, absorbs 19.3. With only the radiative loss of a perfect absorber with that gap, a film's efficiency would be 25.5%.", "Without the coupling, by the same functional and shift, absorption would reach 1 per μm at 2.03 eV, which is 0.03 eV above its band gap of 2.00 eV; at 589 nm the absorption would be 2.1 per μm and the index 2.91; a film's efficiency would be 21.4%."]}, "run_times": {"this_property": ["r²SCAN single point, 2 runs (8 atoms): 6 s (128 k-points) and 10 s (32 k-points) on 4 vCPUs.", "r²SCAN single point with band energies, 2 runs (8 atoms, 32 k-points): 5 s (bands at 8 k-points) and 17 s (bands at 19 k-points) on 4 vCPUs.", "HSE06 single point with band energies (8 atoms, 32 k-points, bands at 1 k-point): 23 s on 16 vCPUs (AMD EPYC).", "r²SCAN+SOC single point with band energies (8 atoms, 32 k-points, with a search for the band edges over many further k-points): 8 s on 16 vCPUs (AMD EPYC).", "r²SCAN+SOC single point with independent-particle optics (8 atoms, 54 k-points, 11,664-point k-mesh for the optics, 96 empty bands): 29 min on 16 vCPUs (AMD EPYC).", "r²SCAN single point with independent-particle optics (8 atoms, 54 k-points, 11,664-point k-mesh for the optics, 48 empty bands): 2.4 min on 16 vCPUs (AMD EPYC).", "r²SCAN single point with independent-particle optics (8 atoms, 54 k-points, 48 empty bands): 76 s on 4 vCPUs (AMD EPYC).", "Together these used 8.6 vCPU-hours."]}}